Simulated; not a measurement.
{"material": "amorphous SiO₂/largely crystalline HfO₂ with an oxide layer of 50% Dy and 50% W", "family": "dipole layers between amorphous silica and largely crystalline hafnia", "design": {"dopant": "Dy", "codopant": "W", "share": 50}, "added_cations_1e14_per_cm2": {"Dy": 3.63, "W": 3.63}, "method": "Learned potentials made this structure. NEP89 quenched the two films, and PET-MAD relaxed them, and then, with every mass set to 25 u, melted the middle of the stack at 5000 K, held it at 3200 K for 4.5 ps, cooled it to 1400 K in 9 ps and then to 100 K, and relaxed it. r²SCAN in our DFT code at 500 eV (PAW, Γ point, dipole correction) then relaxed it for up to 12 steps, towards 0.12 eV/Å. Atoms tagged 0 stayed where the potentials put them, and those tagged 2 moved as one body. The undoped stacks' and crystalline oxides' values were calculated beforehand in our DFT code, with the same PAW files. A threshold shift is the vacuum step of a blank, which is the same stack with a layer of HfO₂, less this stack's. The learned potential is poor for open 4f shells, so it melted Y in place of Dy, and only the DFT relaxation tells the two apart. There Dy is trivalent, with its 4f electrons held in the core, so their levels are left out of the gap.", "check_against_measurements": "This method missed its check: for six elements, differences between mean shifts were 0.32 V off, where 0.25 was allowed and predicting no change gives 0.44. That supports a large change's direction, and not its size. The other quantities are unchecked. Measured with Dy alone, in other stacks: about −0.25 V from a 1 nm cap, of which an unknown share reached the interface (Van Elshocht et al., Journal of Vacuum Science and Technology B 27, 209, 2009). No measured shift was compared for W.", "limits": "There is no silicon channel, gate metal or fixed charge, and the layer was put at the interface by hand. The potentials have no explicit long-range electrostatics. PET-MAD's energies favour large dipoles more than r²SCAN's do, so it probably exaggerates differences between layers. The slab's free faces can set its gap. The melt's height is fixed by an assumed volume for each oxide, which the added thickness mostly repeats.", "note": "This is one small glass. Its step scatters from glass to glass by 0.6 to 1.2 V, depending on the layer, so only the mean of many is a prediction. A state's shares are as our DFT code divides it among the atoms, and another division would give other shares.", "caution": "Some of these results are doubtful; see the notes after them.", "zero_of_the_shifts": "The blank only adds HfO₂ to HfO₂, which should shift nothing, yet its vacuum step lies 0.26 ± 0.05 V from that of the stack with no layer, for an unknown cause. So the zero of these shifts is unsure by about that much, and those from the blank were mostly more negative than the measured ones.", "threshold_shift_of_all_cells_V": {"mean": -0.297, "standard_error": 0.073, "cells": 128, "mean_from_the_stack_with_no_layer": -0.032}, "r2SCAN": {"vacuum_step_hafnia_less_silica_eV": -1.021, "slab_gap_eV": 3.513, "highest_filled_state_shares": {"O": 0.95, "Si": 0.0, "Hf": 0.05, "W": 0.0, "Dy": 0.0}, "lowest_empty_state_shares": {"O": 0.4, "Si": 0.0, "Hf": 0.09, "W": 0.5, "Dy": 0.01}, "threshold_shift_V": -0.209, "largest_force_left_eV_per_angstrom": 0.107, "dopants": {"Dy": {"effective_coordination_number": 5.01, "oxygen_bond_angstrom": 2.28, "share_of_its_oxygens_on_Si": 0.44, "share_of_its_oxygens_on_Hf": 0.25}, "W": {"effective_coordination_number": 4.12, "oxygen_bond_angstrom": 1.804, "share_of_its_oxygens_on_Si": 0.0, "share_of_its_oxygens_on_Hf": 0.53}}, "Si_O_Si_bridges": 44, "oxygens_on_one_Si": 8, "O_O_bonds": 0}, "structure_from_the_learned_potentials": {"cell_angstrom": [10.5, 10.5, 30.0], "elements": "O Si O O Si Si O O O O O Si O Si O Si O O Si O O O O Si Si O Si O Si O Si O O O Si Si O O Si O O O Si O Si O Si Si Si O O O Si Si O O O Si O O O O O O O Si O O O O O O O O O Hf Hf O O O O O O O O Hf O O O O O O O Hf O O O O O O Hf Hf O O O O Hf O Hf Hf O O O Hf Hf O O O O Hf O O O Hf O Hf O O O Hf Hf Hf O Hf O Hf O Hf Hf Hf Hf O O Hf O O O W O O Dy Dy W O O O O Dy O O O Dy O W O O O O W O", "tags": "10000011001001100010110110111100101010111001000100110000111000100000101021221112222212211222121221111221111112211112122111212222222222111122111111111111111111111111111111", "positions_angstrom": [[8.408, 9.405, 9.588], [5.124, 1.172, 6.192], [5.323, 3.706, 8.53], [8.865, 1.651, 5.895], [7.66, 2.62, 6.414], [10.136, 1.412, 6.865], [7.798, 1.027, 12.245], [3.697, 0.646, 10.312], [8.237, 4.099, 6.161], [4.528, 6.225, 8.536], [8.081, 4.511, 16.079], [8.641, 9.618, 8.022], [7.549, 8.554, 5.17], [3.591, 1.243, 11.822], [3.052, 2.769, 11.926], [0.167, 6.698, 8.556], [8.772, 8.165, 7.32], [3.753, 8.69, 8.997], [2.92, 10.042, 9.388], [9.89, 0.076, 7.743], [9.741, 4.225, 10.059], [5.07, 1.168, 12.466], [0.75, 8.021, 7.76], [10.382, 5.348, 11.033], [1.317, 9.855, 11.921], [2.434, 0.303, 8.056], [7.242, 8.705, 10.519], [7.983, 8.003, 11.713], [2.282, 3.687, 10.836], [3.357, 4.413, 9.93], [5.025, 7.752, 8.58], [9.002, 6.321, 5.351], [6.257, 1.9, 10.262], [10.246, 2.674, 7.893], [9.372, 1.324, 11.984], [6.013, 2.256, 8.727], [10.306, 10.453, 12.176], [3.163, 4.462, 7.132], [10.301, 2.8, 9.522], [0.764, 6.467, 14.676], [6.216, 9.865, 11.002], [3.552, 1.296, 5.812], [1.809, 5.321, 6.83], [2.441, 0.363, 12.613], [9.44, 5.14, 6.38], [1.423, 5.681, 8.383], [2.34, 0.419, 6.446], [1.419, 5.294, 15.624], [8.935, 7.883, 5.711], [7.305, 10.165, 7.297], [1.651, 9.65, 10.346], [9.839, 2.428, 13.064], [4.047, 4.688, 8.524], [1.264, 8.144, 6.21], [5.156, 1.198, 7.83], [0.493, 4.634, 6.11], [6.269, 7.777, 9.608], [6.368, 0.873, 11.514], [9.524, 1.685, 10.396], [9.471, 5.82, 7.857], [0.996, 1.225, 6.04], [10.416, 8.448, 5.307], [9.59, 5.593, 12.404], [2.024, 6.709, 5.964], [6.22, 2.295, 5.702], [6.49, 9.203, 6.249], [7.465, 2.416, 8.018], [5.609, 8.139, 7.104], [10.411, 6.767, 10.169], [2.268, 9.375, 5.923], [1.37, 2.695, 9.937], [5.518, 10.246, 5.514], [4.39, 4.998, 24.78], [2.587, 7.726, 17.797], [6.875, 10.247, 23.012], [8.35, 3.248, 24.399], [9.422, 6.663, 20.743], [0.359, 8.298, 21.201], [5.4, 4.986, 17.895], [1.625, 3.244, 23.014], [4.393, 8.496, 24.777], [6.872, 3.248, 23.017], [9.597, 3.256, 22.812], [4.393, 1.497, 24.777], [2.83, 6.1, 19.818], [5.76, 4.998, 23.307], [4.35, 10.249, 22.82], [0.036, 1.45, 21.161], [5.229, 2.534, 18.863], [1.625, 6.744, 23.016], [1.95, 1.492, 24.827], [9.645, 1.499, 24.766], [5.437, 1.538, 21.233], [0.511, 4.995, 23.299], [5.282, 7.48, 18.815], [7.204, 8.498, 24.828], [1.95, 4.992, 24.829], [8.293, 4.964, 20.83], [0.197, 3.166, 19.122], [1.649, 1.454, 17.435], [4.754, 10.21, 20.572], [0.515, 8.493, 23.296], [4.346, 6.75, 22.821], [4.21, 8.364, 16.081], [5.714, 8.439, 21.205], [2.735, 1.528, 19.816], [0.756, 1.084, 19.212], [6.0, 6.278, 16.006], [4.514, 6.812, 20.698], [0.515, 1.494, 23.296], [7.206, 1.496, 24.827], [7.959, 2.036, 20.825], [7.96, 6.878, 14.202], [4.191, 6.664, 17.156], [9.525, 3.377, 20.763], [1.95, 8.495, 24.827], [3.859, 1.38, 16.557], [6.874, 6.747, 23.017], [1.628, 10.245, 23.01], [7.041, 8.508, 18.868], [5.522, 5.016, 21.068], [3.309, 8.595, 20.68], [9.643, 5.0, 24.773], [6.296, 3.211, 20.427], [9.645, 8.496, 24.768], [8.351, 6.746, 24.4], [4.345, 3.253, 22.822], [9.598, 6.748, 22.811], [7.203, 4.997, 24.83], [3.096, 3.243, 24.406], [8.351, 10.246, 24.397], [5.762, 1.497, 23.305], [9.601, 10.248, 22.811], [3.097, 10.243, 24.403], [9.47, 0.182, 19.128], [1.333, 4.87, 19.015], [9.756, 1.113, 16.078], [1.669, 8.029, 19.693], [3.097, 6.743, 24.406], [5.763, 8.498, 23.305], [8.609, 0.065, 20.812], [0.196, 6.617, 19.199], [0.403, 4.944, 21.12], [2.978, 9.675, 17.147], [2.921, 3.74, 18.181], [4.864, 7.126, 13.513], [1.991, 9.827, 15.402], [7.18, 5.011, 17.559], [0.916, 5.253, 17.148], [7.598, 3.718, 18.724], [2.684, 7.827, 14.399], [9.597, 7.818, 13.044], [3.602, 2.061, 18.224], [6.742, 10.262, 19.811], [1.362, 4.837, 11.5], [9.123, 9.323, 14.605], [7.84, 6.508, 18.307], [9.352, 4.262, 14.144], [1.489, 9.738, 18.696], [1.328, 8.455, 12.71], [4.25, 10.408, 18.616], [1.286, 1.482, 15.341], [8.364, 8.357, 20.359], [6.288, 6.273, 14.207], [6.499, 4.651, 13.611], [0.97, 3.83, 14.989], [7.133, 0.726, 15.136], [7.752, 9.317, 17.193], [8.44, 10.386, 15.835], [3.013, 5.804, 15.663]]}, "structure_after_r2SCAN": {"cell_angstrom": [10.5, 10.5, 30.0], "elements": "O Si O O Si Si O O O O O Si O Si O Si O O Si O O O O Si Si O Si O Si O Si O O O Si Si O O Si O O O Si O Si O Si Si Si O O O Si Si O O O Si O O O O O O O Si O O O O O O O O O Hf Hf O O O O O O O O Hf O O O O O O O Hf O O O O O O Hf Hf O O O O Hf O Hf Hf O O O Hf Hf O O O O Hf O O O Hf O Hf O O O Hf Hf Hf O Hf O Hf O Hf Hf Hf Hf O O Hf O O O W O O Dy Dy W O O O O Dy O O O Dy O W O O O O W O", "tags": "10000011001001100010110110111100101010111001000100110000111000100000101021221112222212211222121221111221111112211112122111212222222222111122111111111111111111111111111111", "positions_angstrom": [[8.39, 9.415, 9.588], [5.124, 1.172, 6.192], [5.323, 3.706, 8.53], [8.865, 1.651, 5.895], [7.66, 2.62, 6.414], [10.136, 1.412, 6.865], [7.706, 1.004, 12.238], [3.66, 0.625, 10.305], [8.237, 4.099, 6.161], [4.528, 6.225, 8.536], [7.767, 4.409, 16.003], [8.641, 9.618, 8.022], [7.549, 8.554, 5.17], [3.509, 1.212, 11.814], [3.005, 2.75, 11.923], [0.167, 6.698, 8.556], [8.772, 8.165, 7.32], [3.753, 8.69, 8.997], [2.899, 10.026, 9.374], [9.89, 0.076, 7.743], [9.705, 4.213, 10.04], [4.987, 1.109, 12.46], [0.75, 8.021, 7.76], [10.332, 5.336, 11.025], [1.212, 9.814, 11.82], [2.434, 0.303, 8.056], [7.231, 8.685, 10.508], [7.96, 7.958, 11.689], [2.247, 3.676, 10.83], [3.33, 4.384, 9.916], [5.025, 7.752, 8.58], [9.002, 6.321, 5.351], [6.209, 1.881, 10.264], [10.246, 2.674, 7.893], [9.284, 1.256, 11.969], [6.013, 2.256, 8.727], [10.205, 10.385, 12.12], [3.163, 4.462, 7.132], [10.266, 2.786, 9.526], [0.541, 6.619, 14.572], [6.174, 9.826, 10.985], [3.552, 1.296, 5.812], [1.809, 5.321, 6.83], [2.325, 0.318, 12.532], [9.44, 5.14, 6.38], [1.423, 5.681, 8.383], [2.34, 0.419, 6.446], [1.084, 5.335, 15.447], [8.935, 7.883, 5.711], [7.305, 10.165, 7.297], [1.58, 9.644, 10.257], [9.746, 2.279, 13.131], [4.047, 4.688, 8.524], [1.264, 8.144, 6.21], [5.156, 1.198, 7.83], [0.493, 4.634, 6.11], [6.276, 7.757, 9.587], [6.281, 0.832, 11.502], [9.46, 1.688, 10.404], [9.471, 5.82, 7.857], [0.996, 1.225, 6.04], [10.416, 8.448, 5.307], [9.49, 5.541, 12.37], [2.024, 6.709, 5.964], [6.22, 2.295, 5.702], [6.49, 9.203, 6.249], [7.465, 2.416, 8.018], [5.609, 8.139, 7.104], [10.39, 6.753, 10.161], [2.268, 9.375, 5.923], [1.327, 2.668, 9.956], [5.518, 10.246, 5.514], [3.87, 4.854, 24.603], [2.221, 7.613, 17.621], [6.355, 10.103, 22.835], [7.83, 3.104, 24.222], [8.917, 6.506, 20.55], [-0.122, 8.141, 21.011], [4.978, 4.808, 17.557], [1.105, 3.1, 22.836], [3.872, 8.352, 24.599], [6.352, 3.104, 22.839], [9.077, 3.112, 22.635], [3.873, 1.353, 24.6], [2.312, 5.979, 19.69], [5.24, 4.854, 23.13], [3.83, 10.105, 22.642], [-0.431, 1.316, 20.974], [4.765, 2.435, 18.745], [1.105, 6.6, 22.838], [1.43, 1.348, 24.65], [9.125, 1.356, 24.588], [4.948, 1.393, 21.069], [-0.009, 4.851, 23.121], [4.835, 7.293, 18.663], [6.684, 8.355, 24.65], [1.43, 4.848, 24.651], [7.797, 4.792, 20.698], [-0.282, 3.033, 18.916], [1.237, 1.343, 17.257], [4.248, 10.086, 20.396], [-0.006, 8.349, 23.119], [3.826, 6.606, 22.644], [3.858, 8.305, 15.93], [5.203, 8.303, 21.032], [2.267, 1.358, 19.648], [0.298, 0.955, 19.018], [5.757, 6.288, 15.883], [4.004, 6.678, 20.538], [-0.005, 1.35, 23.118], [6.685, 1.352, 24.649], [7.479, 1.88, 20.676], [7.846, 6.737, 14.161], [3.829, 6.574, 16.964], [9.047, 3.221, 20.576], [1.43, 8.352, 24.65], [3.462, 1.343, 16.395], [6.354, 6.603, 22.84], [1.107, 10.101, 22.833], [6.574, 8.357, 18.736], [5.018, 4.889, 20.895], [2.808, 8.48, 20.469], [9.123, 4.856, 24.595], [5.827, 3.076, 20.321], [9.125, 8.352, 24.59], [7.831, 6.602, 24.223], [3.825, 3.109, 22.644], [9.078, 6.604, 22.634], [6.683, 4.853, 24.653], [2.576, 3.099, 24.228], [7.831, 10.102, 24.22], [5.242, 1.353, 23.128], [9.081, 10.104, 22.634], [2.577, 10.1, 24.226], [8.999, 0.053, 18.957], [0.866, 4.744, 18.843], [9.361, 1.002, 16.03], [1.172, 7.893, 19.486], [2.577, 6.599, 24.228], [5.243, 8.354, 23.128], [8.126, -0.078, 20.636], [-0.303, 6.474, 19.012], [-0.1, 4.8, 20.936], [2.528, 9.572, 16.981], [2.464, 3.629, 18.069], [4.784, 7.066, 13.365], [1.621, 9.788, 15.196], [6.779, 4.864, 17.436], [0.629, 5.279, 16.982], [7.131, 3.561, 18.602], [2.521, 7.775, 14.212], [9.524, 7.77, 13.107], [3.156, 1.952, 18.065], [6.249, 10.114, 19.635], [1.32, 4.83, 11.484], [8.697, 9.303, 14.472], [7.393, 6.338, 18.286], [8.921, 4.174, 14.01], [0.985, 9.592, 18.462], [1.213, 8.386, 12.544], [3.78, 10.308, 18.422], [0.827, 1.428, 15.157], [7.88, 8.23, 20.231], [6.154, 6.194, 14.115], [6.414, 4.551, 13.539], [0.533, 3.918, 14.821], [6.711, 0.658, 15.141], [7.36, 9.14, 17.073], [8.031, 10.289, 15.776], [2.714, 5.724, 15.43]]}, "notes_on_the_results": {"known_limit": "Where our DFT code holds a lanthanide's 4f shell in the core, it uses pslibrary's PAW files with an added f projector. That projector was set by agreement with VASP, so a repeat in VASP isn't wholly independent. "}, "run_times": ["melt and quench of 2 cells with the learned potential PET-MAD, 64 runs (170 atoms): 2,054 to 5,430 s each on 4 vCPUs (AMD EPYC, Intel Xeon).", "r²SCAN relaxation in our DFT code, 128 runs (170 atoms): 115 to 960 s each on 16 vCPUs (AMD EPYC, Intel Xeon).", "HSE06 single point in our DFT code, 4 runs (170 atoms): 704 to 1,156 s each on 16 vCPUs (AMD EPYC, Intel Xeon)."]}